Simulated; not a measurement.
{"series": "recombinative desorption, as the cover of the other sites changes (reaction: H* + H* → H₂(g); crystal: Si; face: (001)-2×1; a guest atom: with one P atom just under the site; at the two atoms of one dimer (Si–H and Si–H))", "what_changes": "the cover of the other sites", "about": "These values are gathered from the members' own records, and the series may have further members that aren't given here. A pair of members is compared in the methods that have both. The methods disagree on it if two put it in opposite orders, each by more than any stated margin, and it's otherwise too close to tell if one is within that margin. Signs are counted likewise. A percentage is null where the mean size is within the margin. Agreement between methods doesn't show that they're right.", "quantities": [{"quantity": "the barrier from the lowest earlier minimum on the surface to the saddle, in eV", "methods_and_checks": ["Plane-wave PAW DFT on slabs in the DFT code, with no zero-point terms. A learned potential proposed the structures, r²SCAN+rVV10 converged them, and any other method is a single point on those. This sort of step missed our check against measurements. Against 6 measured barriers to the desorption of H₂ from Si, Ge and diamond, and of HCl and HBr from Ge, with zero-point terms added and the lowest of our mechanisms for each, r²SCAN+rVV10 was off by 0.33 eV on average (15% of their mean size), and too high in 4. On the same structures the error was 0.34 eV (15%) in HSE06-D3(BJ), 0.43 eV (19%) in rev-vdW-DF2, 0.49 eV (21%) in RPBE. Of 8 differences over 0.3 eV between those cases, r²SCAN+rVV10 had the right sign in 8, and was off by 0.63 eV (39%) on average. Most of the references rest on desorption peaks with an assumed prefactor, and are uncertain by about 15%. The largest misses, on diamond, are each for one mechanism. RPBE has no dispersion term, so can put a state that dispersion binds, as it does a large adsorbed molecule, far too high. The methods' agreement is therefore also counted without it."], "members": [{"member": "H", "note": "The program warned of one of its states in HSE06-D3(BJ).", "r²SCAN+rVV10": 2.3, "HSE06-D3(BJ)": 2.38, "rev-vdW-DF2": 2.11, "RPBE": 2.06}, {"member": "none", "r²SCAN+rVV10": 2.65, "HSE06-D3(BJ)": 2.61, "rev-vdW-DF2": 2.46, "RPBE": 2.47}], "agreement": {"margin": 0.03, "all methods but RPBE": {"on_each_member's_sign": {"agree": 2, "disagree": 0}, "on_each_pair's_order": {"agree": 1, "disagree": 0}}, "all methods": {"on_each_member's_sign": {"agree": 2, "disagree": 0}, "on_each_pair's_order": {"agree": 1, "disagree": 0}}, "HSE06-D3(BJ) against r²SCAN+rVV10": {"on_each_member's_sign": {"agree": 2, "disagree": 0}, "on_each_pair's_order": {"agree": 1, "disagree": 0}, "mean_difference": 0.02, "mean_absolute_difference_as_percent_of_the_mean_size": 2.4, "mean_absolute_difference_in_changes_between_members_as_percent_of_their_mean_size": 34.3}, "rev-vdW-DF2 against r²SCAN+rVV10": {"on_each_member's_sign": {"agree": 2, "disagree": 0}, "on_each_pair's_order": {"agree": 1, "disagree": 0}, "mean_difference": -0.19, "mean_absolute_difference_as_percent_of_the_mean_size": 7.7, "mean_absolute_difference_in_changes_between_members_as_percent_of_their_mean_size": 0.0}, "RPBE against r²SCAN+rVV10": {"on_each_member's_sign": {"agree": 2, "disagree": 0}, "on_each_pair's_order": {"agree": 1, "disagree": 0}, "mean_difference": -0.21, "mean_absolute_difference_as_percent_of_the_mean_size": 8.5, "mean_absolute_difference_in_changes_between_members_as_percent_of_their_mean_size": 17.1}}}, {"quantity": "the largest rise on the whole way from the reactants to the products, any desorption included, in eV", "methods_and_checks": ["Plane-wave PAW DFT on slabs in the DFT code, with no zero-point terms. A learned potential proposed the structures, r²SCAN+rVV10 converged them, and any other method is a single point on those. This sort of step missed our check against measurements. Against 6 measured barriers to the desorption of H₂ from Si, Ge and diamond, and of HCl and HBr from Ge, with zero-point terms added and the lowest of our mechanisms for each, r²SCAN+rVV10 was off by 0.33 eV on average (15% of their mean size), and too high in 4. On the same structures the error was 0.34 eV (15%) in HSE06-D3(BJ), 0.43 eV (19%) in rev-vdW-DF2, 0.49 eV (21%) in RPBE. Of 8 differences over 0.3 eV between those cases, r²SCAN+rVV10 had the right sign in 8, and was off by 0.63 eV (39%) on average. Most of the references rest on desorption peaks with an assumed prefactor, and are uncertain by about 15%. The largest misses, on diamond, are each for one mechanism. RPBE has no dispersion term, so can put a state that dispersion binds, as it does a large adsorbed molecule, far too high. The methods' agreement is therefore also counted without it."], "members": [{"member": "H", "note": "The program warned of one of its states in HSE06-D3(BJ).", "r²SCAN+rVV10": 2.3, "HSE06-D3(BJ)": 2.38, "rev-vdW-DF2": 2.11, "RPBE": 2.06}, {"member": "none", "r²SCAN+rVV10": 2.65, "HSE06-D3(BJ)": 2.61, "rev-vdW-DF2": 2.46, "RPBE": 2.47}], "agreement": {"margin": 0.03, "all methods but RPBE": {"on_each_member's_sign": {"agree": 2, "disagree": 0}, "on_each_pair's_order": {"agree": 1, "disagree": 0}}, "all methods": {"on_each_member's_sign": {"agree": 2, "disagree": 0}, "on_each_pair's_order": {"agree": 1, "disagree": 0}}, "HSE06-D3(BJ) against r²SCAN+rVV10": {"on_each_member's_sign": {"agree": 2, "disagree": 0}, "on_each_pair's_order": {"agree": 1, "disagree": 0}, "mean_difference": 0.02, "mean_absolute_difference_as_percent_of_the_mean_size": 2.4, "mean_absolute_difference_in_changes_between_members_as_percent_of_their_mean_size": 34.3}, "rev-vdW-DF2 against r²SCAN+rVV10": {"on_each_member's_sign": {"agree": 2, "disagree": 0}, "on_each_pair's_order": {"agree": 1, "disagree": 0}, "mean_difference": -0.19, "mean_absolute_difference_as_percent_of_the_mean_size": 7.7, "mean_absolute_difference_in_changes_between_members_as_percent_of_their_mean_size": 0.0}, "RPBE against r²SCAN+rVV10": {"on_each_member's_sign": {"agree": 2, "disagree": 0}, "on_each_pair's_order": {"agree": 1, "disagree": 0}, "mean_difference": -0.21, "mean_absolute_difference_as_percent_of_the_mean_size": 8.5, "mean_absolute_difference_in_changes_between_members_as_percent_of_their_mean_size": 17.1}}}, {"quantity": "the reaction energy, in eV", "methods_and_checks": ["Plane-wave PAW DFT on slabs in the DFT code, with no zero-point terms. A learned potential proposed the structures, r²SCAN+rVV10 converged them, and any other method is a single point on those. This sort of step missed our check against measurements. Against 6 measured barriers to the desorption of H₂ from Si, Ge and diamond, and of HCl and HBr from Ge, with zero-point terms added and the lowest of our mechanisms for each, r²SCAN+rVV10 was off by 0.33 eV on average (15% of their mean size), and too high in 4. On the same structures the error was 0.34 eV (15%) in HSE06-D3(BJ), 0.43 eV (19%) in rev-vdW-DF2, 0.49 eV (21%) in RPBE. Of 8 differences over 0.3 eV between those cases, r²SCAN+rVV10 had the right sign in 8, and was off by 0.63 eV (39%) on average. Most of the references rest on desorption peaks with an assumed prefactor, and are uncertain by about 15%. The largest misses, on diamond, are each for one mechanism. RPBE has no dispersion term, so can put a state that dispersion binds, as it does a large adsorbed molecule, far too high. The methods' agreement is therefore also counted without it."], "members": [{"member": "H", "note": "The program warned of one of its states in HSE06-D3(BJ).", "r²SCAN+rVV10": 1.28, "HSE06-D3(BJ)": 1.26, "rev-vdW-DF2": 1.11, "RPBE": 0.92}, {"member": "none", "note": "The program warned of one of its states in HSE06-D3(BJ).", "r²SCAN+rVV10": 2.15, "HSE06-D3(BJ)": 2.15, "rev-vdW-DF2": 1.83, "RPBE": 1.69}], "agreement": {"margin": 0.03, "all methods but RPBE": {"on_each_member's_sign": {"agree": 2, "disagree": 0}, "on_each_pair's_order": {"agree": 1, "disagree": 0}}, "all methods": {"on_each_member's_sign": {"agree": 2, "disagree": 0}, "on_each_pair's_order": {"agree": 1, "disagree": 0}}, "HSE06-D3(BJ) against r²SCAN+rVV10": {"on_each_member's_sign": {"agree": 2, "disagree": 0}, "on_each_pair's_order": {"agree": 1, "disagree": 0}, "mean_difference": -0.01, "mean_absolute_difference_as_percent_of_the_mean_size": 0.6, "mean_absolute_difference_in_changes_between_members_as_percent_of_their_mean_size": 2.3}, "rev-vdW-DF2 against r²SCAN+rVV10": {"on_each_member's_sign": {"agree": 2, "disagree": 0}, "on_each_pair's_order": {"agree": 1, "disagree": 0}, "mean_difference": -0.245, "mean_absolute_difference_as_percent_of_the_mean_size": 14.3, "mean_absolute_difference_in_changes_between_members_as_percent_of_their_mean_size": 17.2}, "RPBE against r²SCAN+rVV10": {"on_each_member's_sign": {"agree": 2, "disagree": 0}, "on_each_pair's_order": {"agree": 1, "disagree": 0}, "mean_difference": -0.41, "mean_absolute_difference_as_percent_of_the_mean_size": 23.9, "mean_absolute_difference_in_changes_between_members_as_percent_of_their_mean_size": 11.5}}}]}